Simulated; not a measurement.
{"formula": "MgPt2Ge", "space_group": "Cmcm", "property": "optical response and colour of a metal", "method": {"name": "r²SCAN", "program": "dft", "known_error": "In our tests on 21 metals, its reflectance near 633 nm missed the measured one by 4 percentage points in the median, but by 19 to 28 in copper, TiN and AuAl₂, and in an earlier test by 38 in VN."}, "notes": ["The spectrum is that of independent particles, without local fields or spin–orbit coupling. The free electrons' damping isn't calculated, but taken as 0.1 eV. The transitions between bands are smeared by 0.1 eV, and their lifetimes, which would smooth peaks and dips, are left out.", "A reflectance is a flat surface's at normal incidence, and the colour is that of its mirror reflection in daylight. They and ε are means over polarisations. The film is free-standing and has that mean ε, and the sunlight is AM1.5G. The sphere is far smaller than the wavelength, and a value for a range is a mean over photon energy.", "The lowest plasmon is taken as the first energy at which ε₁ rises through zero with an ε₂ under 2, or under 5 if that zero is sharp. The strongest peak of energy loss can lie far higher. Over 8 eV ε₁ often grazes zero, so the plasmon can be many eV wide, and another zero could have counted. Its energy hasn't been tested against measurement."], "structure": {"cell": {"a": 3.398, "b": 10.636, "c": 7.129}, "sites": [["Mg", "4c", 0, 0.0284, 0.25], ["Pt", "8f", 0, 0.3705, 0.0448], ["Ge", "4c", 0, 0.7555, 0.25]], "relaxed_in": "r²SCAN", "starting_structure": "a calculated one from the Alexandria database"}, "values": {"unscreened_plasma_energy_of_free_electrons_eV": 5.06, "least_unscreened_plasma_energy_over_polarisations_eV": 3.72, "polarisation_of_plasmon_and_onset": "along a", "lowest_plasmon_eV": 16.94, "interband_onset_eV": null, "reflectance_percent": {"450 nm": 51, "550 nm": 52, "633 nm": 56, "650 nm": 57}, "permittivity_at_633_nm": {"ε1": -3.1, "ε2": 18}, "interband_ε2": {"0.5 eV": 35, "0.75 eV": 40, "1 eV": 24, "1.25 eV": 24, "1.5 eV": 23, "2 eV": 17, "3 eV": 12, "5 eV": 7.8}, "plasmonic_quality_−ε1/ε2_at_633_nm": 0.17, "colour_CIELAB": {"L*": 78, "a*": 1, "b*": 2, "C*": 2}, "sunlight_absorbed_by_an_opaque_piece_percent": 41, "daylight_through_a_10_nm_film_percent": 27, "width_of_hyperbolic_range_eV": 0.0, "absorption_of_a_small_sphere_in_water_um2_per_um3": {"400 to 700 nm": 18, "700 to 1350 nm": 5.4}, "mean_interband_ε2_from_800_to_2500_nm": 29}, "ground_state": {"method": "r²SCAN", "program": "dft", "energy_above_hull_meV_per_atom": 48, "magnetic_order": "none"}, "notes_on_the_results": {"notes": ["The free electrons' plasma energy is 5.06 eV (6.0 along a, 3.7 along b and 5.2 along c). The plasmon is given for light polarised along a, where the crystal conducts best. That polarisation's ε₁ first rises through zero at 4.54 eV, but with an ε₂ of 5.2 that is too damped to count as a plasmon. The lowest zero that is sharp, or has little loss, is the plasmon at 16.94 eV.", "For light polarised along a, the ε₂ of the transitions between bands is already over 1 at 0.3 eV, the lowest energy that is looked at, so no onset is given. A clear window, in which it stays under 1 just above the plasmon, is looked for only where the plasmon lies under 5 eV.", "At 633 nm, by axis, ε is −9.4 + 18i along a, 0.14 + 21i along b and −0.05 + 15i along c. Depending on the polarisation, it reflects 64% along a, 55% along b and 49% along c, a contrast of 15 points.", "The absorption of a small sphere of it in water has no strong, clear peak between 0.5 and 5 eV, but rises to 57 μm² per μm³ by 5 eV. The sphere's plasmon needs ε₁ near −3.5 and a small ε₂.", "From 3.02 eV to 7.75 eV, ε₁ is negative for one polarisation and positive for another, and that is the widest of several such stretches. But to count as hyperbolic it has to be larger in size than ε₂ in both, and no such range is 0.05 eV wide. Within that stretch it comes nearest at 3.41 eV, where ε is −2.4 + 8.2i along a, 2.3 + 7.7i along b and −0.64 + 12i along c."]}, "run_times": {"this_property": ["r²SCAN single point with independent-particle optics (8 atoms, 450 k-points, 225-point k-mesh for the optics, 122 bands, k·p interpolation between the k-points): 95 s on 4 vCPUs (AMD EPYC)."]}}